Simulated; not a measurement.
{"formula": "In2PaTaO8", "space_group": "Cmmm", "property": "relaxed structure and formation energy", "method": {"name": "r²SCAN", "program": "dft", "known_error": "On compounds of Pa to Cm in our tests, with or without rVV10, it missed over 50 measured formation enthalpies by 0.07 to 0.08 eV per atom and 147 volumes by 2.2% on average. Its competing phases and elements may have used any of our builds. Put on one zero, their energies agreed within 0.13 meV per atom in nine of ten, but about one magnetic run in fifty ended in another state."}, "notes": ["A learned potential took the relaxation's first steps, and DFT finished it. No distortion of lower symmetry was looked for, except any that an order of spins or orbitals brings, so the crystal may be unstable against one.", "The values with spin–orbit coupling rest on a further run, with no atom moved. All the others leave it out. With Pa to Cm we haven't tested the coupling's effect on the formation energy against measurement, and it can differ much between functionals and between programs.", "The hull is built from a list of measured and predicted phases of these elements, in the same method. Most of those were relaxed by a learned potential and then loosely by DFT, which in a few left the potential's cell as it was.", "In our tests the cohesive energies of 22 transition metals missed by 0.4 eV per atom on average, and a compound carries its elements' errors in proportion.", "In our tests the cohesive energies of Th to Cm missed by up to 1 eV per atom.", "A label such as O1 counts that element's sites, in the structure's order.", "Our list of phases has no other structure of this formula, so none was compared.", "Few compounds of Pa have been made, so a missing competing phase is likelier than usual.", "Protactinium has no stable isotope, so this crystal is radioactive.", "Where empty 5f levels set the gap, that in r²SCAN can be far narrower than a hybrid functional's, and we haven't tested it against measurement.", "With spin–orbit coupling a gap in r²SCAN is usually too narrow, so it needn't be nearer the real one than the gap without."], "values": {"formation_energy_eV_per_atom": -2.794, "energy_above_hull_meV_per_atom": 30, "cohesive_energy_eV_per_atom": 6.28, "band_gap_eV": 3.37, "gap_is_direct": false, "least_direct_gap_eV": 3.51, "density_g_per_cm3": 8.05, "volume_Å3_per_atom": 13.22, "magnetic_order": "none", "formation_energy_with_spin_orbit_eV_per_atom": -2.801, "band_gap_with_spin_orbit_eV": 3.17, "least_direct_gap_with_spin_orbit_eV": 3.3, "dimensions_of_bonding": 3, "is_polar": false, "nearest_neighbours_Å": {"Ta–O": 1.98, "Pa–O": 2.1, "In–O": 2.15}, "neighbours": {"In": "6 O (2 at 2.15, 2 at 2.18 and 2 at 2.19 Å) [InO₆ octahedron, angles 75 to 101°]", "Pa": "6 O (2 at 2.10 and 4 at 2.22 Å) [PaO₆ octahedron, angles 71 to 109°]", "Ta": "6 O (2 at 1.98 and 4 at 2.00 Å) [TaO₆ octahedron, angles 81 to 99°]", "O1": "1 Pa at 2.10 Å and 2 In at 2.19 Å", "O2": "1 Ta at 1.98 Å and 2 In at 2.15 Å", "O3": "1 Ta at 2.00 Å, 1 In at 2.18 Å and 1 Pa at 2.22 Å"}, "shortest_distances_of_other_pairs_Å": {"In–In": 3.18, "Pa–Ta": 3.33, "In–Ta": 3.77, "In–Pa": 3.84}, "lowest_mixture_of_other_formulas": [{"formula": "InTaO4", "space_group": "P2/c", "share_of_atoms": 0.5, "formation_energy_eV_per_atom": -2.632, "structure_is_from": "the Materials Project"}, {"formula": "Pa2O5", "space_group": "R-3m", "share_of_atoms": 0.292, "formation_energy_eV_per_atom": -3.848, "structure_is_from": "our own calculations"}, {"formula": "In2O3", "space_group": "Ia-3", "share_of_atoms": 0.208, "formation_energy_eV_per_atom": -1.851, "structure_is_from": "the Materials Project"}], "energy_above_that_mixture_meV_per_atom": 30}, "structure": {"cell": {"a": 6.843, "b": 6.956, "c": 6.666}, "sites": [["In", "4k", 0, 0, 0.2611], ["Pa", "2b", 0.5, 0, 0], ["Ta", "2c", 0.5, 0, 0.5], ["O", "4g", 0.1935, 0, 0], ["O", "4h", 0.2108, 0, 0.5], ["O", "8n", 0, 0.3139, 0.2711]], "relaxed_in": "r²SCAN", "before_relaxation": {"source": "a calculated one from the Alexandria database", "space_group": "Cmmm", "cell": {"a": 6.926, "b": 7.068, "c": 6.697}, "sites": [["In", "4k", 0, 0, 0.2604], ["Pa", "2b", 0.5, 0, 0], ["Ta", "2c", 0.5, 0, 0.5], ["O", "4g", 0.1946, 0, 0], ["O", "4h", 0.2112, 0, 0.5], ["O", "8n", 0, 0.3157, 0.2699]]}}, "notes_on_the_results": {"notes": ["Through its 6 O, In shares edges with 2 In, and corners with 4 Pa and 4 Ta. Through its 6 O, Pa shares edges with 2 Ta, and corners with 8 In. Through its 6 O, Ta shares edges with 2 Pa, and corners with 8 In.", "The formation energy is relative to tetragonal In, tetragonal Pa, bcc Ta and O₂ molecules.", "No moments survive from a start with parallel spins.", "The band gap is indirect, from a point near k = (0, 0.17, 0) to the zone-boundary point k = (0, 1, 0.5). The least direct gap lies at a point near k = (0, 0.16, 0). Here k is in the reciprocal axes of the conventional cell."]}, "run_times": {"relaxation_and_ground_state": ["The learned potential PET-MAD, first guess at the structure, which DFT may not use (12 atoms): 10 s on 4 vCPUs (AMD EPYC).", "r²SCAN single point, 3 runs (12 atoms): from 7 s (32 k-points) to 20 s (256 k-points) on 4 vCPUs (Intel Xeon), summing to 44 s.", "r²SCAN relaxation (12 atoms, 72 k-points, 6 steps): 21 s on 4 vCPUs (Intel Xeon).", "r²SCAN single point with band energies, 4 runs (12 atoms, 72 k-points): from 9 s (bands at 20 k-points) to 22 s (bands at 92 k-points) on 4 vCPUs (Intel Xeon), summing to 59 s.", "r²SCAN+SOC single point with band energies, 2 runs (12 atoms, 32 k-points): 5 s (with a search for the band edges over many further k-points) and 7 s (bands at 13 k-points) on 16 vCPUs (Intel Xeon).", "Together these used 12 vCPU-minutes."]}}